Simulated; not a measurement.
{"formula": "RaCeN2", "space_group": "P6_3/mmc", "property": "effective masses", "method": {"name": "r²SCAN without spin–orbit coupling or phonons, as the bare bands' conductivity masses, averaged over each edge's carriers at 300 K", "program": "The DFT code and BoltzTraP2 26.3.1", "known_error": "We have no test on f bands, whose masses depend strongly on the functional."}, "notes": ["A carrier's mass is the harmonic mean over directions.", "The distance to the next band is the least at one k-point, among the states within 0.1 eV of the edge.", "The remaining notes are on the crystal's structure and ground state.", "Nearly all the compounds of Ra from which the hull is built are copies of like elements' compounds, so a missing competing phase is likelier than usual."], "caution": "Some of these results are doubtful; see the notes after them.", "structure": {"cell": {"a": 3.712, "c": 12.921}, "sites": [["Ra", "2c", "1/3", "2/3", 0.25], ["Ce", "2a", 0, 0, 0], ["N", "4f", "1/3", "2/3", 0.5934]], "relaxed_in": "r²SCAN", "starting_structure": "a calculated one, made by putting other elements into a structure from the Materials Project or the Crystallography Open Database, with its cell estimated from like compounds, by learned potentials and a fit to DFT's volumes"}, "values": {"electron_mass_mₑ": 0.68, "electron_masses_by_direction_mₑ": {"in the ab plane": 0.66, "along c": 0.71}, "electron_density_of_states_mass_mₑ": 1.5, "effective_density_of_conduction_states_at_300_K_per_cm3": 4.4e+19, "conduction_bottom_at": "M", "distance_to_the_next_conduction_band_eV": 0.21, "hole_mass_mₑ": 1.1, "hole_masses_by_direction_mₑ": {"in the ab plane": 1.1, "along c": 1.0}, "hole_density_of_states_mass_mₑ": 1.6, "effective_density_of_valence_states_at_300_K_per_cm3": 5.2e+19, "valence_top_at": "K", "distance_to_the_next_valence_band_eV": 0.34}, "ground_state": {"method": "r²SCAN", "program": "dft", "energy_above_hull_meV_per_atom": 0, "magnetic_order": "none"}, "notes_on_the_results": {"notes": ["The conduction band may be cerium's 4f, which r²SCAN misplaces.", "The remaining notes are on the crystal's structure and ground state.", "At its size, the gap in r²SCAN is typically 20 to 40% too narrow, by our tests, and can be under half the real one."]}, "run_times": {"this_property": ["r²SCAN single point with band energies, 4 runs (8 atoms, 72 k-points): from 14 s (bands at 35 k-points) to 45 s (bands at 168 k-points) on 4 vCPUs (Intel Xeon), summing to 1.9 min.", "r²SCAN single point with band energies, 2 runs (8 atoms, 72 k-points, bands at 320 k-points): 7 to 18 s each on 16 vCPUs.", "BoltzTraP2, band interpolation and Boltzmann transport (8 atoms, 7 bands, 363 irreducible k-points): 48 s on 4 vCPUs (Intel Xeon).", "Together these used 17 vCPU-minutes."]}}